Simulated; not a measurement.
{"formula": "La3HfPd12", "space_group": "P4/mmm", "property": "plasma frequency and Fermi velocity", "method": {"name": "r²SCAN", "program": "The DFT code and BoltzTraP2 26.3.1", "known_error": "In our tests on 28 metals, its plasma frequencies missed the measured ones by 13% in the median and were mostly too high, most of all in the magnets Fe and FeSn, at 1.7 and 2.6 times the measured."}, "notes": ["BoltzTraP2 interpolated the bands from 84 irreducible k-points. The sums over the Fermi surface are at 300 K, without spin–orbit coupling. The plasma frequency is Drude's, unscreened. All electrons are taken to have one mean free path λ, which isn't calculated. Correlations that make electrons heavier are left out."], "values": {"plasma_frequency_eV": 3.76, "rms_fermi_velocity_1e5_m_per_s": 6.67, "resistivity_times_mean_free_path_1e-16_ohm_m2": 25.2, "lowest_plasma_frequency_eV": 3.75, "highest_plasma_frequency_eV": 3.76, "resistivity_times_mean_free_path_along_best_axis_1e-16_ohm_m2": 23.4, "resistivity_times_mean_free_path_along_worst_axis_1e-16_ohm_m2": 30.1}, "structure": {"cell": {"a": 4.144, "c": 16.6}, "sites": [["La", "1a", 0, 0, 0], ["La", "2g", 0, 0, 0.2548], ["Hf", "1b", 0, 0, 0.5], ["Pd", "1c", 0.5, 0.5, 0], ["Pd", "1d", 0.5, 0.5, 0.5], ["Pd", "2h", 0.5, 0.5, 0.2583], ["Pd", "4i", 0, 0.5, 0.1286], ["Pd", "4i", 0, 0.5, 0.3877]], "relaxed_in": "r²SCAN", "starting_structure": "a calculated one from the Alexandria database"}, "ground_state": {"method": "r²SCAN", "program": "dft", "energy_above_hull_meV_per_atom": 6, "magnetic_order": "none"}, "notes_on_the_results": {"notes": ["The plasma frequency is 3.76 eV in the ab plane and 3.75 along c, with a root mean square of 3.76. On their own k-mesh, these sums have 0.22 states per eV and atom at the Fermi level.", "The resistivity times λ is 23.4 × 10⁻¹⁶ Ω m² in the ab plane and 30.1 along c, with a harmonic mean of 25.2."]}, "run_times": {"this_property": ["r²SCAN single point with band energies, 3 runs (16 atoms, 196 k-points): from 9 s (bands at 40 k-points) to 60 s (bands at 320 k-points) on 16 vCPUs, summing to 92 s.", "BoltzTraP2, band interpolation and Boltzmann transport, 2 runs (16 atoms, 5 bands): 8 s (40 irreducible k-points) and 9 s (84 irreducible k-points) on 4 vCPUs (AMD EPYC).", "Together these used 26 vCPU-minutes."]}}